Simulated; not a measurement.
{"subject": "Diffusion of one Zr adatom on W(211)", "series": ["Adatoms on W(211), in which the adatom changes", "Zr adatoms on metals' bcc (211) faces, in which the substrate's metal changes"], "substrate": "The cell has W₈₄ and one adatom, in 10.93 × 13.38 Å at 90°, and is 23.1 Å high. It was cut from the bcc crystal (a = 3.154 Å in PBEsol), with close-packed rows along x, and its lowest 36 atoms are held. The clean slab was relaxed in each semilocal method, also from one random shake, which found nothing lower by over 0.02 eV. No other reconstruction was tried, whatever the real face does.", "method": {"PBEsol": "Plane-wave PAW in the DFT code, with a cutoff of 420 eV (the middle of a smooth one), 3 × 3 k-points centred on Γ, Gaussian smearing of 0.15 eV extrapolated to zero, and a dipole correction. Sites and saddles were run without spin, unless a test of each found a lower magnetic state. Each site and saddle is converged to 0.03 eV/Å on DFT's own forces, and each saddle's DFT curvature along its path is negative or nearly zero, unless a doubt says otherwise. Forces had an SCF tolerance of 1e-6 eV an atom, which is looser than the default. Each energy had the default, and the program's search for lower electronic states. In a magnetic slab that search keeps the order of the slab's moments.", "r²SCAN+rVV10": "Converged in the same way at its own lattice constant (+0.2%), with a cutoff of 450 eV. Its points began at PBEsol's, and it had no search of its own for other sites or paths.", "RPBE": "Converged in the same way at its own lattice constant (+1.4%), with a cutoff of 420 eV. Its points began at PBEsol's, and it had no search of its own for other sites or paths.", "search": "The learned potential PET-MAD-S v1.6.0 and then PET-OMAD-S v1.0.0, corrected to this case's 30 PBEsol points, proposed the structures. From 9 unlike places it found 1 site and traced 2 paths between sites, and 2 exchanges with one surface atom, of which DFT followed the lowest if it came within about 0.6 eV of the hops. Every energy here is DFT's, but which sites a saddle joins, and the stability of each point in other directions, rest on that corrected potential.", "left_out": "The energies have no zero-point or thermal part, and no spin–orbit coupling. The cell is neutral, and the surface has no defects but those named."}, "known_errors": ["Against 87 measured barriers on flat faces, mostly of metals, r²SCAN+rVV10's median error is 26% (0.08 eV), more often too high than too low, which misses our mark of 20%. Between cases that share an adatom or a substrate and differ by over 0.1 eV, it has the right order in 169 of 186 pairs, with a mean error of 47% of the mean difference. The measurements have errors too, and those of different laboratories sometimes differ severalfold. On the 67 that all three have, the median errors are 25% in r²SCAN+rVV10, 26% in PBEsol and 19% in RPBE.", "Against 26 measured adsorption energies of metal atoms, nearly all on metals, r²SCAN+rVV10's median error is 26% (0.53 eV; always guessing the measured median gives 15%), and it binds too strongly in 21. That misses our mark of 10%.", "A harder search from other starts, begun on another potential, was made for 24 random cases of this sort. It changed none of 31 barriers by over 0.03 eV, and 2 more had a value in only one of the searches. Rearranged structures are only met by chance, and it met one over 0.1 eV below the usual search's lowest in 1 of those cases. In one its lowest site was 1.6 eV (20%) higher.", "In 15 random cases on flat metals, two more layers with a finer k-mesh and more vacuum changed barriers by a mean of 0.01 eV (2% of their mean size) and at most 0.03 eV, and adsorption energies by a mean of 0.04 eV (1% or less of their mean size) and at most 0.14 eV. In 1 case the larger cell gave no barrier. In one more the two cells' lowest sites were unlike structures, 2.8 eV apart.", "In 11 random cases on flat metals, a wider cell changed barriers by a mean of 0.01 eV (3% of their mean size) and at most 0.07 eV, and adsorption energies by a mean of 0.04 eV (1% of their mean size) and at most 0.11 eV. In one more the two cells' lowest sites were unlike structures, 1.1 eV apart."], "meanings": "An adsorption energy is from the clean slab and the free atom, and is negative where the atom binds. A barrier for hopping is the highest saddle on the lowest route that was found from the adatom's lowest site to a copy of it, less that site's energy. A structure counts as rearranged, and not as a site, if an atom of the slab has left its place, or if the adatom lies over 2 Å below where it would touch the slab from above (by covalent radii). In an exchange the adatom takes a surface atom's place, and that atom becomes the adatom. Its barrier also counts from the lowest site.", "doubts": ["Some of these results are doubtful; see the notes after them."], "energies_eV": {"barrier for hopping, in the easiest direction": {"PBEsol": 0.544, "r²SCAN+rVV10": 0.564, "RPBE": 0.53}, "barrier for hopping, in any other direction": {"PBEsol": 2.86, "r²SCAN+rVV10": 2.795, "RPBE": 2.621}, "barrier for exchange with a surface atom": {"PBEsol": 2.212, "r²SCAN+rVV10": 2.361, "RPBE": 2.137}, "adsorption energy": {"PBEsol": -7.711, "r²SCAN+rVV10": -6.96, "RPBE": -6.515}}, "agreement_between_methods": ["The barrier for hopping spans 0.034 eV among these 3 methods, or 6% of their mean size.", "The adsorption energy spans 1.196 eV among these 3 methods, or 17% of their mean size.", "Of the easiest hop and exchange, the easiest hop is lower in PBEsol, r²SCAN+rVV10 and RPBE.", "They agree on the sign of each energy that more than one of them gives."], "rates_per_second": {"about": "At 25, 100, 250 and 400 °C, for crossing one copy of that saddle from the site that its barrier counts from, by transition-state theory with no tunnelling or recrossing. Every method takes PBEsol's prefactors, which treat the adatom alone, on a held slab, as a quantum harmonic oscillator. The prefactors haven't been checked against measurements, and an error of 0.1 eV in a barrier changes a rate 49-fold at 25 °C and 5.6-fold at 400 °C.", "hopping, in the easiest direction": {"prefactor": "2.7e12, 2.7e12, 2.7e12, 2.7e12 (from vibrations of 2.5, 4.0 and 5.6 THz at the site, and 3.9 and 5.5 THz across the saddle)", "PBEsol": "1.7e3, 1.2e5, 1.5e7, 2.2e8", "r²SCAN+rVV10": "7.8e2, 6.4e4, 9.8e6, 1.6e8", "RPBE": "2.9e3, 1.9e5, 2.1e7, 2.9e8", "fastest_over_slowest": "3.8, 2.9, 2.1, 1.8"}, "hopping, in any other direction": {"prefactor": "4.6e12, 4.5e12, 4.5e12, 4.5e12 (from vibrations of 2.5, 4.0 and 5.6 THz at the site, and 2.2 and 5.6 THz across the saddle)", "PBEsol": "2.1e-36, 1.1e-26, 1.3e-15, 1.7e-9", "r²SCAN+rVV10": "2.6e-35, 8.1e-26, 5.3e-15, 5.3e-9", "RPBE": "2.3e-32, 1.8e-23, 2.5e-13, 1.1e-7", "fastest_over_slowest": "1.1e4, 1.7e3, 2.0e2, 62"}, "exchange with a surface atom": {"prefactor": "2.7e12, 2.7e12, 2.7e12, 2.7e12 (assumed to be that for hopping in the easiest direction, so these rates may be tenfold off or more)", "PBEsol": "1.1e-25, 3.6e-18, 1.3e-9, 7.3e-5", "r²SCAN+rVV10": "3.3e-28, 3.5e-20, 4.8e-11, 5.6e-6", "RPBE": "2.0e-24, 3.7e-17, 6.9e-9, 2.7e-4", "fastest_over_slowest": "6.1e3, 1.1e3, 1.4e2, 48"}}, "routes_in_PBEsol": {"barrier for hopping, in the easiest direction": "The route runs along the close-packed rows. On the corrected potential the route has 1 move, of 2.7 Å, and advances by (2.7, 0.0) Å.", "barrier for hopping, in any other direction": "The route runs across the close-packed rows. On the corrected potential the route has 1 move, of 4.5 Å, and advances by (0.0, -4.5) Å.", "barrier for exchange with a surface atom": "On the corrected potential the W atom that is pushed out ends 5.3 Å from where the adatom was, across the close-packed rows."}, "sites_and_saddles_in_PBEsol": {"lowest site": {"nearest_neighbours_A": "1 W at 2.70, 2 W at 2.74, 1 W at 3.02, 2 W at 3.19", "height_over_the_clean_slab's_outermost_atom_A": 1.36, "most_displaced_atom_of_the_slab": "W, by 0.08 Å", "adatom's_Bader_charge_e": 0.85, "adatom's_Hirshfeld_moment_muB": 0.0, "change_in_the_work_function_eV": -0.32, "atoms_around_the_adatom_A": "Zr 0.00 0.00 0.00; W 0.95 0.00 -2.53; W -0.84 2.25 -1.33; W -0.84 -2.25 -1.33; W -1.81 0.00 -2.42; W 1.87 2.20 -1.35; W 1.87 -2.20 -1.35"}, "saddle of the hop in the easiest direction": {"energy_over_the_lowest_site_eV": 0.544, "nearest_neighbours_A": "1 W at 2.63, 2 W at 2.71", "height_over_the_clean_slab's_outermost_atom_A": 1.36, "most_displaced_atom_of_the_slab": "W, by 0.14 Å", "adatom's_Bader_charge_e": 0.85, "adatom's_Hirshfeld_moment_muB": 0.0, "change_in_the_work_function_eV": -0.29, "adatom's_rough_share_of_the_motion_along_the_path": 0.97, "atoms_around_the_adatom_A": "Zr 0.00 0.00 0.00; W -0.44 0.00 -2.60; W 0.53 -2.30 -1.33; W 0.53 2.30 -1.33; W 2.27 0.00 -2.41; W -2.17 -2.23 -1.33; W -2.17 2.23 -1.33; W -3.17 0.00 -2.43; W 3.23 2.23 -1.34; W 3.23 -2.23 -1.34"}, "saddle of the hop in another direction": {"energy_over_the_lowest_site_eV": 2.86, "nearest_neighbours_A": "1 W at 2.57, 1 W at 2.61", "height_over_the_clean_slab's_outermost_atom_A": 2.13, "most_displaced_atom_of_the_slab": "W, by 0.07 Å", "adatom's_Bader_charge_e": 0.66, "adatom's_Hirshfeld_moment_muB": 0.0, "change_in_the_work_function_eV": -0.49, "adatom's_rough_share_of_the_motion_along_the_path": 0.96, "atoms_around_the_adatom_A": "Zr 0.00 0.00 0.00; W 1.36 0.00 -2.18; W -1.48 0.00 -2.15; W 0.30 2.24 -3.22; W 0.30 -2.25 -3.22; W 4.06 0.00 -2.11; W -0.59 0.00 -4.57; W -2.43 2.24 -3.22; W -2.43 -2.25 -3.22"}, "saddle of the exchange": {"energy_over_the_lowest_site_eV": 2.212, "nearest_neighbours_A": "1 W at 2.58, 1 W at 2.73, 1 W at 2.78, 1 W at 3.04", "height_over_the_clean_slab's_outermost_atom_A": 1.11, "most_displaced_atom_of_the_slab": "W, by 1.14 Å, with its neighbours 1 W at 2.43, 1 Zr at 2.58, 1 W at 2.73, 1 W at 2.83 Å", "adatom's_Bader_charge_e": 0.87, "adatom's_Hirshfeld_moment_muB": 0.0, "change_in_the_work_function_eV": -0.25, "adatom's_rough_share_of_the_motion_along_the_path": 0.21, "atoms_around_the_adatom_A": "Zr 0.00 0.00 0.00; W -0.29 -2.51 -0.53; W -1.35 0.75 -2.25; W 1.46 0.70 -2.26; W 2.40 -1.51 -1.11; W -0.33 2.91 -1.08; W -2.88 -1.54 -1.12; W 0.44 -1.54 -3.40; W 2.38 2.89 -1.10"}, "end of the exchange": {"nearest_neighbours_A": "1 W at 2.81, 1 W at 2.85, 2 W at 2.88, 1 W at 2.89, 1 W at 3.04, 1 W at 3.17, 1 W at 3.21, 1 W at 3.33", "height_over_the_clean_slab's_outermost_atom_A": 0.37, "most_displaced_atom_of_the_slab": "W, by 3.14 Å, with its neighbours 1 W at 2.44, 1 W at 2.58, 1 W at 2.64, 1 W at 2.86, 1 W at 3.02, 1 Zr at 3.04 Å", "place": "in the place of the atom that it pushed out", "adatom's_Bader_charge_e": 1.07, "adatom's_Hirshfeld_moment_muB": 0.0, "change_in_the_work_function_eV": -0.15, "atoms_around_the_adatom_A": "Zr 0.00 0.00 0.00; W -2.79 -0.05 -0.31; W 2.83 0.00 -0.38; W 0.82 -0.01 -2.76; W -1.01 2.25 -1.48; W -0.95 -2.25 -1.54; W -1.86 -2.29 0.72; W 1.74 2.20 -1.47; W 1.78 -2.22 -1.48; W -1.89 0.00 -2.74"}}, "clean_surface": {"work_function_eV": {"PBEsol": 4.35, "r²SCAN+rVV10": 4.4, "RPBE": 4.12}, "top_layer's_d_band_centre_from_the_Fermi_level_eV": {"PBEsol": {"W": -0.02}}, "largest_Hirshfeld_moment_of_an_atom_muB": {"PBEsol": 0.0, "r²SCAN+rVV10": 0.44, "RPBE": 0.0}}, "free_atom": {"moment_muB": {"PBEsol": 4.0, "r²SCAN+rVV10": 4.0, "RPBE": 2.0}, "note": "Each is that method's lowest state, while the real atom has 2 unpaired electrons (by ASE's table)."}, "notes_on_the_results": {"doubts": ["For the lowest site, saddle of the exchange and clean slab, the program warned in r²SCAN+rVV10 that it couldn't confirm the electronic state as the lowest.", "The clean slab is magnetic in r²SCAN+rVV10 (up to 0.44 μB on an atom), but not in PBEsol and RPBE. That magnetism may be an error of the functional, which its values then carry."]}, "run_times": ["r²SCAN+rVV10 relaxation of a bulk metal in the DFT code (1 atoms): 9 s on 8 vCPUs (AMD EPYC).", "r²SCAN+rVV10 relaxation of a clean slab (84 atoms): 4,214 s on 16 vCPUs (AMD EPYC).", "PBEsol relaxation of a bulk metal in the DFT code (1 atoms): 8 s on 8 vCPUs (AMD EPYC).", "PBEsol relaxation of a clean slab, 2 runs (84 atoms): 179 to 301 s each on 16 vCPUs (AMD EPYC).", "search for sites and paths on the learned potential PET-MAD-S v1.6.0 (85 atoms): 191 s on 8 vCPUs (Intel Xeon).", "PBEsol single points that steer the search in the DFT code, 5 runs (85 atoms): 12 to 27 s each on one H100.", "search for sites and paths on the learned potential PET-OMAD-S v1.0.0, corrected to the DFT points so far, 3 runs (85 atoms): 147 to 299 s each on 8 vCPUs (AMD EPYC).", "PBEsol points that settle a minimum, and its search for lower states, in the DFT code, 2 runs (85 atoms): 35 to 55 s each on one H100.", "PBEsol points that settle a saddle, and its search for lower states, in the DFT code, 4 runs (85 atoms): 41 to 53 s each on one H100.", "PBEsol single point of a clean slab, with the search for lower states, in the DFT code (84 atoms): 324 s on 16 vCPUs (AMD EPYC).", "PBEsol states of a free atom in the DFT code (1 atoms): 100 s on 8 vCPUs (AMD EPYC).", "PBEsol single points for the adatom's vibrations in the DFT code, 3 runs (85 atoms): 25 to 30 s each on one H100.", "r²SCAN+rVV10 single point of a clean slab, with the search for lower states, in the DFT code (84 atoms): 3,521 s on 16 vCPUs (AMD EPYC).", "r²SCAN+rVV10 states of a free atom in the DFT code (1 atoms): 291 s on 8 vCPUs (AMD EPYC).", "r²SCAN+rVV10 points that settle a minimum, and its search for lower states, in the DFT code (85 atoms): 172 s on one H100.", "r²SCAN+rVV10 points that settle a saddle, and its search for lower states, in the DFT code, 3 runs (85 atoms): 109 to 236 s each on one H100.", "RPBE relaxation of a bulk metal in the DFT code (1 atoms): 7 s on 8 vCPUs (AMD EPYC).", "RPBE relaxation of a clean slab, 2 runs (84 atoms): 270 to 388 s each on 16 vCPUs (AMD EPYC).", "RPBE single point of a clean slab, with the search for lower states, in the DFT code (84 atoms): 469 s on 16 vCPUs (AMD EPYC).", "RPBE states of a free atom in the DFT code (1 atoms): 22 s on 8 vCPUs (AMD EPYC).", "RPBE points that settle a minimum, and its search for lower states, in the DFT code (85 atoms): 36 s on one H100.", "RPBE points that settle a saddle, and its search for lower states, in the DFT code, 3 runs (85 atoms): 36 to 52 s each on one H100."]}